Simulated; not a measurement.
{"series": "The I2 stacking fault on (0 0 0 1) in wurtzite GaN, by free carriers", "what_changes": "the free carriers", "about": "These values are gathered from the members' own records, and the series may have further members that aren't given here. A pair of members is compared in the methods that have both. The methods disagree on it if two put it in opposite orders, each by more than any stated margin, and it's otherwise too close to tell if one is within that margin. Signs are counted likewise. A percentage is null where the mean size is within the margin. Agreement between methods doesn't show that they're right.", "quantities": [{"quantity": "the fault's energy, in mJ/m²", "methods_and_checks": [{"for": ["10×10²⁰ free electrons per cm³", "2×10²⁰ free electrons per cm³", "2×10²⁰ free holes per cm³", "10×10²⁰ free holes per cm³"], "about": "r²SCAN relaxed a member in the DFT code, with plane waves and PAW, and any other functional is a single point on that structure, scaled to its own volume but for HSE06 and TASK. The carriers have a uniform background of opposite charge in place of dopants, in the neutral crystal's lattice. The smearing weakens their binding, and a deep level can draw only on the carriers of this short cell. Against measured intrinsic, I2 and single Shockley faults in 20 semiconductors, the median error was 10% (6 mJ/m²) in r²SCAN, 11% in HSE06, 18% in PBEsol and 29% in LDA. r²SCAN missed by a factor of 1.7 to 4.6 in ZnO, where it was low, and in GaN, InN, BeO, ZnS and ZnSe, where it was high. Other stackings' energies weren't checked. The effect of strain or of carriers hasn't been checked against measurements."}, {"for": ["none"], "about": "r²SCAN relaxed a member in the DFT code, with plane waves and PAW, and any other functional is a single point on that structure, scaled to its own volume but for HSE06 and TASK. Against measured intrinsic, I2 and single Shockley faults in 20 semiconductors, the median error was 10% (6 mJ/m²) in r²SCAN, 11% in HSE06, 18% in PBEsol and 29% in LDA. r²SCAN missed by a factor of 1.7 to 4.6 in ZnO, where it was low, and in GaN, InN, BeO, ZnS and ZnSe, where it was high. Other stackings' energies weren't checked."}], "members": [{"member": "10×10²⁰ free electrons per cm³", "r2SCAN": 35.6, "HSE06": 53.0, "PBEsol": 27.7, "LDA": 24.3}, {"member": "2×10²⁰ free electrons per cm³", "r2SCAN": 48.3, "HSE06": 66.4, "PBEsol": 39.5, "LDA": 36.5}, {"member": "none", "r2SCAN": 52.3, "HSE06": 70.9, "PBEsol": 43.2, "LDA": 40.3}, {"member": "2×10²⁰ free holes per cm³", "r2SCAN": 51.6, "HSE06": 70.1, "PBEsol": 42.7, "LDA": 39.8}, {"member": "10×10²⁰ free holes per cm³", "r2SCAN": 52.0, "HSE06": 70.5, "PBEsol": 43.2, "LDA": 40.3}], "agreement": {"margin": 2.0, "all methods": {"on_each_member's_sign": {"agree": 5, "disagree": 0}, "on_each_pair's_order": {"agree": 7, "disagree": 0, "too_close_to_tell": 3}}, "HSE06 against r2SCAN": {"on_each_member's_sign": {"agree": 5, "disagree": 0}, "on_each_pair's_order": {"agree": 7, "disagree": 0, "too_close_to_tell": 3}, "mean_difference": 18.2, "mean_absolute_difference_as_percent_of_the_mean_size": 38.0, "mean_absolute_difference_in_changes_between_members_as_percent_of_their_mean_size": 7.5}, "PBEsol against r2SCAN": {"on_each_member's_sign": {"agree": 5, "disagree": 0}, "on_each_pair's_order": {"agree": 7, "disagree": 0, "too_close_to_tell": 3}, "mean_difference": -8.7, "mean_absolute_difference_as_percent_of_the_mean_size": 18.1, "mean_absolute_difference_in_changes_between_members_as_percent_of_their_mean_size": 6.7}, "LDA against r2SCAN": {"on_each_member's_sign": {"agree": 5, "disagree": 0}, "on_each_pair's_order": {"agree": 7, "disagree": 0, "too_close_to_tell": 3}, "mean_difference": -11.7, "mean_absolute_difference_as_percent_of_the_mean_size": 24.4, "mean_absolute_difference_in_changes_between_members_as_percent_of_their_mean_size": 4.0}}}]}